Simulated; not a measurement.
{"formula": "ScPt2Ga2", "space_group": "P2_1/m", "property": "optical response and colour of a metal", "method": {"name": "r²SCAN", "program": "dft", "known_error": "In our tests on 21 metals, its reflectance near 633 nm missed the measured one by 4 percentage points in the median, but by 19 to 28 in copper, TiN and AuAl₂, and in an earlier test by 38 in VN."}, "notes": ["The spectrum is that of independent particles, without local fields or spin–orbit coupling. The free electrons' damping isn't calculated, but taken as 0.1 eV. The transitions between bands are smeared by 0.1 eV, and their lifetimes, which would smooth peaks and dips, are left out.", "A reflectance is a flat surface's at normal incidence, and the colour is that of its mirror reflection in daylight. They and ε are means over polarisations. The film is free-standing and has that mean ε, and the sunlight is AM1.5G. The sphere is far smaller than the wavelength, and a value for a range is a mean over photon energy. The dip is the lowest clear local minimum from 390 to 750 nm, and its place is only rough.", "The lowest plasmon is taken as the first energy at which ε₁ rises through zero with an ε₂ under 2, or under 5 if that zero is sharp. The strongest peak of energy loss can lie far higher. Over 8 eV ε₁ often grazes zero, so the plasmon can be many eV wide, and another zero could have counted. Its energy hasn't been tested against measurement."], "values": {"unscreened_plasma_energy_of_free_electrons_eV": 3.43, "least_unscreened_plasma_energy_over_polarisations_eV": 2.3, "polarisation_of_plasmon_and_onset": "in the direction in which the crystal conducts best", "lowest_plasmon_eV": 14.03, "interband_onset_eV": null, "reflectance_percent": {"450 nm": 49, "550 nm": 48, "633 nm": 46, "650 nm": 46}, "permittivity_at_633_nm": {"ε1": 5.8, "ε2": 17}, "dip_in_reflectance": {"wavelength_nm": 610, "reflectance_percent": 45}, "interband_ε2": {"0.5 eV": 45, "0.75 eV": 32, "1 eV": 28, "1.25 eV": 21, "1.5 eV": 19, "2 eV": 16, "3 eV": 13, "5 eV": 9.9}, "colour_CIELAB": {"L*": 74, "a*": -2, "b*": -2, "C*": 2}, "sunlight_absorbed_by_an_opaque_piece_percent": 48, "daylight_through_a_10_nm_film_percent": 25, "width_of_hyperbolic_range_eV": 0.0, "absorption_of_a_small_sphere_in_water_um2_per_um3": {"400 to 700 nm": 13, "700 to 1350 nm": 6.3}, "mean_interband_ε2_from_800_to_2500_nm": 27}, "structure": {"cell": {"a": 4.887, "b": 4.416, "c": 8.293, "beta": 103.57}, "sites": [["Sc", "2e", 0.1372, 0.25, 0.2805], ["Pt", "2e", 0.1106, 0.25, 0.9098], ["Pt", "2e", 0.6789, 0.25, 0.5032], ["Ga", "2e", 0.2322, 0.25, 0.6348], ["Ga", "2e", 0.6335, 0.25, 0.9585]], "relaxed_in": "r²SCAN", "starting_structure": "a calculated one from the Alexandria database"}, "ground_state": {"method": "r²SCAN", "program": "dft", "energy_above_hull_meV_per_atom": 80, "magnetic_order": "none"}, "notes_on_the_results": {"notes": ["The free electrons' plasma energy is 3.43 eV (4.2 along b, 3.5 at 8° from a and 2.3 nearly perpendicular to the ab plane). The plasmon is given for light polarised in the direction in which the crystal conducts best. That polarisation's ε₁ first rises through zero at 1.25 eV, but with an ε₂ of 17 that is too damped to count as a plasmon. The lowest zero that is sharp, or has little loss, is the plasmon at 14.03 eV.", "For light polarised in the direction in which the crystal conducts best, the ε₂ of the transitions between bands is already over 1 at 0.3 eV, the lowest energy that is looked at, so no onset is given. A clear window, in which it stays under 1 just above the plasmon, is looked for only where the plasmon lies under 5 eV.", "At 633 nm, depending on the polarisation, the reflectance runs from 41 to 51%, a contrast of 10 points.", "The absorption of a small sphere of it in water has no strong, clear peak between 0.5 and 5 eV, but rises to 50 μm² per μm³ by 5 eV. The sphere's plasmon needs ε₁ near −3.5 and a small ε₂.", "From 3.60 eV to 5.14 eV, ε₁ is negative for one polarisation and positive for another, and that is the widest of several such stretches. But to count as hyperbolic it has to be larger in size than ε₂ in both, and no such range is 0.05 eV wide. Within that stretch it comes nearest at 4.68 eV, where ε is −3.2 + 11i at 7° from a and 2.6 + 9.4i nearly perpendicular to the ab plane."]}, "run_times": {"this_property": ["r²SCAN single point with independent-particle optics (10 atoms, 336 k-points, 168-point k-mesh for the optics, 156 bands, k·p interpolation between the k-points): 73 s on 4 vCPUs (AMD EPYC)."]}}